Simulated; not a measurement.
{"formula": "VCrMn", "space_group": "P4mm", "property": "relaxed structure and formation energy", "method": {"name": "r²SCAN", "program": "dft", "known_error": "On magnetic metals in our tests, it missed measured formation enthalpies by 0.08 eV per atom and volumes by 2% on average. Its competing phases and elements may have used any of our builds. Put on one zero, their energies agreed within 0.13 meV per atom in nine of ten, but about one magnetic run in fifty ended in another state."}, "notes": ["A learned potential took the relaxation's first steps, and DFT finished it. No distortion of lower symmetry was looked for, except any that an order of spins or orbitals brings, so the crystal may be unstable against one.", "The hull is built from a list of measured and predicted phases of these elements, in the same method. Most of those were relaxed by a learned potential and then loosely by DFT, which in a few left the potential's cell as it was.", "In our tests the cohesive energies of 22 transition metals missed by 0.4 eV per atom on average, and a compound carries its elements' errors in proportion.", "The states at the Fermi level are averaged over about 0.1 eV.", "A label such as V1 counts that element's sites, in the structure's order.", "The formation energy is relative to bcc V, antiferromagnetic bcc Cr and antiferromagnetic δ-Mn (lower in r²SCAN than its usual form).", "Our list of phases has no other structure of this formula, so none was compared.", "r²SCAN puts the magnetic metals Cr, Fe and Co too low in energy beside many of their compounds, so one that has been made can seem unstable, most of all where that element is among its competing phases. In our tests, the formation energies of CoSb, Co₂P, Zr₂Co, HfCo₂, FeGe, FeSi and Cr₃Si lay about 0.1 to 0.2 eV per atom above measured ones, but those of Pt's alloys with Cr or Fe (CrPt₃, FePt, FePt₃ and Fe₃Pt) lay about as far below.", "r²SCAN can give a metal moments that are too large, or that the real one lacks, and can choose the wrong order.", "r²SCAN's large moments on V or Cr made several metals' volumes over 5% too large in our tests."], "structure": {"cell": {"a": 2.983, "c": 8.891}, "sites": [["V", "1a", 0, 0, 0], ["V", "1a", 0, 0, 0.3339], ["Cr", "1a", 0, 0, 0.6642], ["Cr", "1b", 0.5, 0.5, 0.4999], ["Mn", "1b", 0.5, 0.5, 0.1676], ["Mn", "1b", 0.5, 0.5, 0.8355]], "relaxed_in": "r²SCAN", "before_relaxation": {"source": "a calculated one from the Alexandria database", "space_group": "P4mm", "cell": {"a": 2.868, "c": 8.606}, "sites": [["V", "1a", 0, 0, 0], ["V", "1a", 0, 0, 0.334], ["Cr", "1a", 0, 0, 0.667], ["Cr", "1b", 0.5, 0.5, 0.5069], ["Mn", "1b", 0.5, 0.5, 0.1671], ["Mn", "1b", 0.5, 0.5, 0.8334]]}}, "values": {"formation_energy_eV_per_atom": -0.122, "energy_above_hull_meV_per_atom": 27, "cohesive_energy_eV_per_atom": 3.92, "band_gap_eV": 0.0, "states_at_fermi_level_per_eV_per_atom": 0.46, "unenhanced_sommerfeld_coefficient_mJ_per_K2_per_mol_of_atoms": 1.09, "density_g_per_cm3": 6.63, "volume_Å3_per_atom": 13.18, "magnetic_order": "ferrimagnetic", "kind_of_order_is_decided_in_this_method": true, "net_moment_μB_per_formula_unit": 0.21, "dimensions_of_bonding": 3, "is_polar": true, "nearest_neighbours_Å": {"Cr–Cr": 2.57, "V–Cr": 2.57, "V–Mn": 2.57}, "neighbours": {"V1": "8 Mn (4 at 2.57 and 4 at 2.58 Å), 5 V (1 at 2.97 and 4 at 2.98 Å) and 1 Cr at 2.99 Å", "V2": "5 Cr (4 at 2.57 and 1 at 2.94 Å), 4 Mn at 2.58 Å and 5 V (1 at 2.97 and 4 at 2.98 Å)", "Cr1": "8 Cr (4 at 2.57 and 4 at 2.98 Å), 4 Mn at 2.60 Å and 2 V at 2.94 and 2.99 Å", "Cr2": "8 Cr (4 at 2.57 and 4 at 2.98 Å), 4 V at 2.57 Å and 2 Mn at 2.95 and 2.98 Å", "Mn1": "8 V at 2.58 Å, 5 Mn (1 at 2.95 and 4 at 2.98 Å) and 1 Cr at 2.95 Å", "Mn2": "4 V at 2.57 Å, 5 Cr (4 at 2.60 and 1 at 2.98 Å) and 5 Mn (1 at 2.95 and 4 at 2.98 Å)"}, "lowest_mixture_of_other_formulas": [{"formula": "VMn", "space_group": "Pm-3m", "share_of_atoms": 0.667, "formation_energy_eV_per_atom": -0.224, "structure_is_from": "the Materials Project"}, {"formula": "Cr", "share_of_atoms": 0.333}], "energy_above_that_mixture_meV_per_atom": 27}, "run_times": {"relaxation_and_ground_state": ["The learned potential PET-OMat, first guess at the structure, which DFT may not use (6 atoms): 7 s on 4 vCPUs (Intel Xeon).", "r²SCAN single point, 5 runs (6 atoms, spin-polarised): from 33 s (128 k-points) to 4.4 min (392 k-points, light settings) on 4 vCPUs (AMD EPYC), summing to 12 min.", "r²SCAN relaxation, 2 runs (6 atoms, 486 k-points): 22 s (8 steps) and 39 s (spin-polarised, 7 steps) on 4 vCPUs (AMD EPYC).", "r²SCAN relaxation (6 atoms, 486 k-points, spin-polarised, 2 steps): 10 s on 16 vCPUs (AMD EPYC).", "r²SCAN single point, 54 runs: from 9 s (6 atoms, 392 k-points, light settings) to 37 s (6 atoms, 1,152 k-points, spin-polarised) on 4 vCPUs (AMD EPYC), summing to 20 min.", "r²SCAN single point with band energies (6 atoms, 1,152 k-points, bands at 247 k-points, spin-polarised): 17 s on 16 vCPUs (AMD EPYC).", "Together these used 2.3 vCPU-hours."]}}